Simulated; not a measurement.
{"formula": "Cs3TmF6", "space_group": "P-1", "property": "band gap", "method": {"name": "HSE06, without phonons or spin–orbit coupling", "program": "our DFT code"}, "notes": ["Real 4f levels can lie within the gap, and absorb light below it.", "Coordinates of k are in the reciprocal axes of the conventional cell.", "The remaining notes are on the crystal's structure and ground state.", "Tm is calculated as trivalent, with its 4f electrons held in the core, so their moment and levels are left out. Its PAW file is pslibrary's, regenerated with an added f projector that was set by agreement with VASP.", "Tm's empty 4f level may really lie below the conduction band, and narrow the gap."], "caution": "The crystal's structure or ground state is in some doubt; see the notes after the results.", "values": {"band_gap_eV": 8.18, "gap_type": "indirect", "valence_top_at": "zone-boundary point k = (0, 0, 0.5)", "conduction_bottom_at": "Γ", "least_direct_gap_eV": 8.31, "least_direct_gap_at": "Γ"}, "structure": {"cell": {"a": 6.758, "b": 6.799, "c": 7.029, "alpha": 61.56, "beta": 60.65, "gamma": 60.32}, "sites": [["Cs", "1a", 0, 0, 0], ["Cs", "2i", 0.2375, 0.2517, 0.2661], ["Tm", "1h", 0.5, 0.5, 0.5], ["F", "2i", 0.2333, 0.6667, 0.3399], ["F", "2i", 0.2693, 0.3218, 0.7998], ["F", "2i", 0.342, 0.7873, 0.6342]], "relaxed_in": "r²SCAN", "starting_structure": "a calculated one from the Alexandria database"}, "ground_state": {"method": "r²SCAN", "program": "our DFT code", "energy_above_hull_meV_per_atom": 0, "band_gap_eV": 6.98, "magnetic_order_without_4f_moments": "none"}, "notes_on_the_results": {"notes": ["The remaining notes are on the crystal's structure and ground state.", "Learned potentials relaxed some other structures of this formula and put them higher, and DFT didn't calculate them, so one may still be lower."], "on_the_method": {"known_error": "In our tests on 19 halides to which it gave over 6 eV, HSE06 was 2 eV narrower than the measured gap on average."}}, "run_times": {"this_property": ["Our DFT code, HSE06 single point with band energies (10 atoms, 3×3×3 k-mesh, bands at 8 k-points): 80 s on 16 vCPUs (Intel Xeon)."]}}